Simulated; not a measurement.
{"formula": "Tl3Bi3USe8", "space_group": "R-3m", "property": "orbital make-up of the electronic states", "method": {"name": "r²SCAN+rVV10, with Löwdin's projections of the states", "program": "our DFT code", "known_error": "In our tests on 61 crystals, our DFT code and VASP agreed within 0.05 eV on a centre and 1 point on a share nine times in ten, but another choice of orbitals often changes a share by 10 to 60% of itself, and typically moves a centre by 0.1 eV, or by 0.3 for an early metal's d and 0.7 for a metal's p."}, "notes": ["Our DFT code projects the states on free atoms' orbitals, made orthogonal by Löwdin's method, and our own script averages over energy, so counts and shares are approximate.", "A shell's centre is the mean energy of the middle 80% of its filled states, over all its element's atoms, and its marks are the means around their 10% and 90% points. Its count includes its share of the bonds, so a formally empty shell has one too.", "Energies are from the valence-band top, and states are counted down to −12 eV, or −17 for Tl 6s, Tl 6p, Bi 6s, Bi 6p, U 6d and Se 4p. A shell may have gaps between its marks, so its centre is a mean and needn't be a level. Weight in a distant band can pull a mark far out, and the centre too.", "In reality the 5f states of U are much changed by spin–orbit coupling and by correlation, which are left out, so their figures are only a rough guide.", "The shares of the highest filled and the lowest empty state are means over any states that are degenerate with them. Those within 0.3 eV can differ, since a flatter band nearby can outweigh that state.", "The rest of the states lies in shells that aren't named, such as most elements' outer s, or in no orbital, as between the atoms. Most metals' empty p shells aren't projected on, so their neighbours' counts and shares take in part of that weight.", "The d shell of U is wide enough to take in part of the neighbours' states, so its weight in the filled states can be too high.", "These states are calculated without spin–orbit coupling, which would split Bi 6p, Se 4p and Tl 6p, and could mix or swap the make-up of the band edges.", "The remaining notes are on the crystal's structure and ground state.", "A partly filled 5f shell has several states in r²SCAN, and a calculation can end in one that is up to 0.1 eV per atom above the lowest, with another gap and another ranking of the magnetic orders.", "The ground state's moments on uranium are the spins alone, without the orbital moments that spin–orbit coupling brings. The real moments on uranium, and their order, may be quite different, or they may vanish.", "r²SCAN puts the filled 5f levels of uranium too high and the empty ones too low, so the real gap may be much wider than r²SCAN's.", "The ground state's band edges weren't searched for again with spin–orbit coupling, so its gap with that may be too wide. The ground state's two gaps alone don't show whether spin–orbit coupling has inverted the bands.", "With spin–orbit coupling a gap in r²SCAN+rVV10 is usually too narrow, unless the bands are inverted, so it needn't be nearer the real one than the gap without.", "r²SCAN+rVV10 can choose the wrong magnetic order, or give one to a crystal that really has none."], "caution": "The crystal's structure or ground state is in some doubt; see the notes after the results.", "structure": {"cell": {"a": 8.421, "c": 22.796}, "sites": [["Tl", "9d", 0.5, 0, 0.5], ["Bi", "9e", 0.5, 0, 0], ["U", "3a", 0, 0, 0], ["Se", "6c", 0, 0, 0.2604], ["Se", "18h", 0.1623, 0.8377, 0.0707]], "relaxed_in": "r²SCAN+rVV10", "starting_structure": "a calculated one from the Alexandria database"}, "values": {"filled_shells": {"Tl 6s": {"electrons_per_atom": 1.9, "centre_eV": -4.67, "lower_mark_eV": -5.9, "upper_mark_eV": -0.9}, "Tl 6p": {"electrons_per_atom": 1.0, "centre_eV": null, "lower_mark_eV": null, "upper_mark_eV": -1.4}, "Bi 6s": {"electrons_per_atom": 2.0, "centre_eV": -10.41, "lower_mark_eV": -13.6, "upper_mark_eV": -3.7}, "Bi 6p": {"electrons_per_atom": 2.3, "centre_eV": null, "lower_mark_eV": null, "upper_mark_eV": -2.2}, "U 6d": {"electrons_per_atom": 2.3, "centre_eV": null, "lower_mark_eV": null, "upper_mark_eV": -1.1}, "U 5f": {"electrons_per_atom": 2.9, "centre_eV": -0.52, "lower_mark_eV": -1.8, "upper_mark_eV": 0.0}, "Se 4p": {"electrons_per_atom": 4.5, "centre_eV": -2.34, "lower_mark_eV": -4.7, "upper_mark_eV": -1.0}}, "shares_within_0.3_eV_of_the_valence_band_top_percent": {"U 5f": 81, "Se 4p": 13, "Bi 6p": 2, "Tl 6p": 1, "Tl 6s": 1, "the rest": 1}, "shares_within_0.3_eV_of_the_conduction_band_bottom_percent": {"U 5f": 89, "Se 4p": 4, "Bi 6p": 3, "Tl 6p": 3, "the rest": 1}, "shares_of_the_highest_filled_state_percent": {"U 5f": 78, "Se 4p": 17, "Tl 6s": 2, "Bi 6p": 1, "Tl 6p": 1, "the rest": 1}, "shares_of_the_lowest_empty_state_percent": {"Tl 6p": 43, "Bi 6p": 29, "U 5f": 7, "Se 4p": 2, "the rest": 19}}, "ground_state": {"method": "r²SCAN+rVV10", "program": "our DFT code", "energy_above_hull_meV_per_atom": 14, "magnetic_order": "antiferromagnetic", "kind_of_order_is_decided_in_this_method": false}, "notes_on_the_results": {"notes": ["Part of Tl 6p lies far down, among the s bands, which pull its lower mark down to −13.0 eV, and can pull its centre too, which comes out at −4.51 eV, so neither is given as a value.", "Part of Bi 6p lies far down, among the s bands, which pull its lower mark down to −10.6 eV, and can pull its centre too, which comes out at −4.03 eV, so neither is given as a value.", "Part of U 6d lies far down, among the s bands, which pull its lower mark down to −12.8 eV, and can pull its centre too, which comes out at −4.16 eV, so neither is given as a value.", "The remaining notes are on the crystal's structure and ground state.", "The magnetic order is undecided, since the lowest states are too close to rank with confidence.", "The gap depends on the order: in r²SCAN+rVV10 and on the same k-points, another state, with a net moment of 2.0 μB per formula unit, has a gap that is 0.08 eV narrower.", "In its magnetic order, a distortion strains the crystal by up to 0.3%, which is averaged out in the structure that is given."]}, "run_times": {"this_property": ["Our DFT code, r²SCAN+rVV10 single point with density of states (30 atoms, 48 k-points, 256-point k-mesh for the density of states, spin-polarised): 29 min on 16 vCPUs (Intel Xeon)."]}}